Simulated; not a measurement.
{"formula": "KFeH4P4O14", "space_group": "P-1", "property": "one free layer's structure and bands, and the energy to peel it off the crystal", "method": {"name": "r²SCAN+U+rVV10 (U = 2.5 eV on Fe), with HSE06 for the gap that is marked so", "program": "dft", "known_error": "Layers with moments or a Hubbard U are all but untested against measurement, and in our tests of r²SCAN+rVV10 on others its exfoliation energies lay within the wide scatter of measurements for three crystals and 35% under the one measurement for a fourth, the gaps of 11 monolayers were on average a fifth narrower than tunnelling spectra give on a substrate (which itself narrows them), and the ionisation energies of three dichalcogenides were within 0.15 eV of the usual values on a substrate, so that with the narrow gaps their affinities came out 0.4 to 0.6 eV too large, while wide-gap BN's ionisation energy was 1.5 eV too small. Those tests were all without HSE06."}, "notes": ["Energies are for each Å² that the layer has in the crystal.", "The layers touch through hydrogen atoms and may be held by hydrogen bonds, which hold none of the crystals in our tests.", "The gap is called direct or indirect in the zone of the layer's magnetic cell.", "Here k is in the reciprocal vectors of the layer's cell.", "The layer's gap and levels depend on the Hubbard U, and on the program: in our tests on three such layers, two programs' gaps differed by 0.03 to 0.5 eV.", "The layer's values leave out spin–orbit coupling.", "The free layer keeps the order of spins that it has within the crystal, and no other was tried.", "The shortest contact between the crystal's layers is H–O.", "The layer was relaxed with about 14 Å of vacuum between its images, keeping its symmetry, and wasn't tested for distortions or unstable vibrations. Its cell is converged to about 0.3% by its stress, with any steps made between relaxations in fixed cells.", "The space group and the ground state are the bulk crystal's, as are the sizes of the errors in the later notes, though their warnings about the method hold for the layer too.", "The remaining notes are on the crystal's structure and ground state.", "In our tests on oxides, the gap in r²SCAN with a U missed measured ones by 0.5 eV on average, and was about as often too wide as too narrow.", "r²SCAN+U+rVV10 can choose the wrong magnetic order, or give one to a crystal that really has none."], "caution": "Some of these results are doubtful; see the notes after them.", "structure": {"free_layer": {"layer_group_in_its_standard_setting": "p-1", "cell": {"a": 7.188, "b": 9.526, "gamma": 108.84}, "columns": ["element", "x", "y", "height_Å", "moment_within_its_sphere_μB"], "atoms": [["K", 0.0, 0.0, 0.0, 0.0], ["K", 0.0, 0.5, 0.0, 0.0], ["Fe", 0.5, 0.0, 0.0, 4.08], ["Fe", 0.5, 0.5, 0.0, -4.08], ["H", 0.1379, 0.1681, -3.157, 0.0], ["H", 0.1379, 0.6681, -3.157, 0.0], ["H", 0.8977, 0.4365, -2.619, 0.0], ["H", 0.8977, 0.9365, -2.619, 0.0], ["H", 0.1023, 0.0635, 2.619, 0.0], ["H", 0.1023, 0.5635, 2.619, 0.0], ["H", 0.8621, 0.332, 3.157, 0.0], ["H", 0.8621, 0.8319, 3.157, 0.0], ["P", 0.8011, 0.1886, -2.197, 0.0], ["P", 0.8011, 0.6886, -2.197, 0.0], ["P", 0.426, 0.2183, -2.15, 0.0], ["P", 0.426, 0.7183, -2.15, 0.0], ["P", 0.574, 0.2817, 2.15, 0.0], ["P", 0.574, 0.7817, 2.15, 0.0], ["P", 0.1989, 0.3114, 2.197, 0.0], ["P", 0.1989, 0.8114, 2.197, 0.0], ["O", 0.282, 0.2148, -3.3, 0.0], ["O", 0.282, 0.7148, -3.3, 0.0], ["O", 0.6025, 0.1845, -2.941, 0.0], ["O", 0.6025, 0.6845, -2.941, 0.0], ["O", 0.8979, 0.091, -2.891, 0.0], ["O", 0.8979, 0.5909, -2.891, 0.0], ["O", 0.9417, 0.3503, -2.302, 0.0], ["O", 0.9417, 0.8503, -2.302, 0.0], ["O", 0.5122, 0.3702, -1.538, -0.06], ["O", 0.5122, 0.8702, -1.538, 0.06], ["O", 0.3429, 0.095, -1.145, 0.06], ["O", 0.3429, 0.595, -1.145, -0.06], ["O", 0.7503, 0.1495, -0.731, 0.07], ["O", 0.7503, 0.6495, -0.731, -0.07], ["O", 0.2497, 0.3505, 0.731, -0.07], ["O", 0.2497, 0.8505, 0.731, 0.07], ["O", 0.6571, 0.405, 1.145, -0.06], ["O", 0.6571, 0.905, 1.145, 0.06], ["O", 0.4878, 0.1298, 1.538, 0.06], ["O", 0.4878, 0.6298, 1.538, -0.06], ["O", 0.0583, 0.1497, 2.302, 0.0], ["O", 0.0583, 0.6497, 2.302, 0.0], ["O", 0.1021, 0.4091, 2.891, 0.0], ["O", 0.1021, 0.9091, 2.891, 0.0], ["O", 0.3975, 0.3155, 2.941, 0.0], ["O", 0.3975, 0.8155, 2.941, 0.0], ["O", 0.718, 0.2852, 3.3, 0.0], ["O", 0.718, 0.7852, 3.3, 0.0]], "relaxed_in": "r²SCAN+U+rVV10 (U = 2.5 eV on Fe)"}, "bulk_crystal": {"cell": {"a": 4.953, "b": 7.377, "c": 7.704, "alpha": 82.73, "beta": 83.56, "gamma": 75.21}, "sites": [["K", "1a", 0, 0, 0], ["Fe", "1c", 0, 0.5, 0], ["H", "2i", 0.115, 0.7897, 0.4205], ["H", "2i", 0.3096, -0.0082, 0.6147], ["P", "2i", 0.3192, 0.2332, 0.32], ["P", "2i", 0.4184, 0.611, 0.2371], ["O", "2i", 0.1762, 0.2657, 0.1518], ["O", "2i", 0.1711, 0.1566, 0.482], ["O", "2i", 0.2596, 0.6361, 0.0751], ["O", "2i", 0.2716, 0.4096, 0.7992], ["O", "2i", 0.3016, 0.7797, 0.3474], ["O", "2i", 0.3578, 0.433, 0.3613], ["O", "2i", 0.3799, 0.8939, 0.7147]], "relaxed_in": "r²SCAN+U+rVV10 (U = 2.5 eV on Fe)", "starting_structure": "a calculated one from the Open Quantum Materials Database"}}, "values": {"exfoliation_energy_meV_per_Å2": null, "exfoliation_energy_without_relaxing_the_layer_meV_per_Å2": 97.7, "layer_band_gap_eV": null, "layer_spacing_in_the_crystal_Å": 7.62, "shortest_contact_between_layers_Å": 1.51}, "ground_state": {"method": "r²SCAN+U+rVV10", "program": "dft", "energy_above_hull_meV_per_atom": 0, "magnetic_order": "antiferromagnetic"}, "notes_on_the_results": {"notes": ["As the free layer relaxes it breaks or forms bonds (K–O goes from 4.26 to 3.17 Å), so it's no longer the crystal's layer. So the relaxed layer's figures are unreliable, and none is given as a value. Its structure is given as its runs left it.", "The layer changes its shape when it's freed, with atoms moving by up to 1.2 Å.", "In the search for a better stacking of the layers, at least one stacking formed or broke a bond as its atoms relaxed, and is counted as it was before that.", "The layer's gap comes out indirect, with its valence top at k = (0.5, 0) and its conduction bottom at k = (0, 0.5), but by under 0.1 eV, too little for the method to settle.", "In HSE06, by the DFT code, at the same positions and without spin–orbit coupling, the layer's gap is 4.17 eV. The crystal's gap in HSE06 is 4.39 eV.", "The cell given is the layer's magnetic one, with 2 times the area of its chemical cell."]}, "run_times": {"this_property": ["r²SCAN+U+rVV10 single point, 14 runs (48 atoms, spin-polarised): from 16 s (36 k-points) to 29 s (9 k-points, cell with vacuum) on 16 vCPUs (AMD EPYC), summing to 5.0 min.", "r²SCAN+U+rVV10 relaxation in a fixed cell, 10 runs (48 atoms, spin-polarised): from 38 s (9 k-points, cell with vacuum, 8 steps) to 1.8 min (36 k-points, 15 steps) on 16 vCPUs (AMD EPYC), summing to 11 min.", "r²SCAN+U+rVV10 single point with band energies, 2 runs (48 atoms, 12 k-points, spin-polarised, cell with vacuum): 1.9 min (bands at 55 k-points) and 2.3 min (bands at 44 k-points) on 16 vCPUs (AMD EPYC).", "HSE06 single point with band energies (48 atoms, 6 k-points, bands at 2 k-points, spin-polarised, cell with vacuum): 68 s on 32 vCPUs (AMD EPYC).", "HSE06 single point with band energies (48 atoms, 12 k-points, bands at 2 k-points, spin-polarised): 65 s on 16 vCPUs (AMD EPYC).", "Together these used 6.2 vCPU-hours."]}}